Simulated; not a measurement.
{"material": "amorphous SiO₂/largely crystalline HfO₂ with an oxide layer of 75% Ce and 25% Gd", "family": "dipole layers between amorphous silica and largely crystalline hafnia", "design": {"dopant": "Ce", "codopant": "Gd", "share": 25}, "added_cations_1e14_per_cm2": {"Ce": 5.44, "Gd": 1.81}, "method": "Learned potentials made this structure. NEP89 quenched the two films, and PET-MAD relaxed them, and then, with every mass set to 25 u, melted the middle of the stack at 5000 K, held it at 3200 K for 4.5 ps, cooled it to 1400 K in 9 ps and then to 100 K, and relaxed it. r²SCAN in VASP at 420 eV (PAW, Γ point, dipole correction) then relaxed it for up to 12 steps, towards 0.12 eV/Å. Atoms tagged 0 stayed where the potentials put them, and those tagged 2 moved as one body. A threshold shift is the vacuum step of a blank, which is the same stack with a layer of HfO₂, less this stack's. The learned potential is poor for open 4f shells, so it melted Y in place of Gd, and only the DFT relaxation tells the two apart. There Gd is trivalent, with its 4f electrons held in the core, so their levels are left out of the gap. Our DFT code has no PAW file of Eu, Gd or Yb with 4f in the core, so VASP calculated these cells. The undoped ones are our DFT code's.", "check_against_measurements": "This method missed its check: for six elements, differences between mean shifts were 0.32 V off, where 0.25 was allowed and predicting no change gives 0.44. That supports a large change's direction, and not its size. The other quantities are unchecked. No measured shift was compared for Ce. Measured with Gd alone, in other stacks: about −0.35 V from a cap of unknown dose, though +0.11 V without the gate's silicon overlayer (Caraveo-Frescas et al., Applied Physics Letters, 2012).", "limits": "There is no silicon channel, gate metal or fixed charge, and the layer was put at the interface by hand. The potentials have no explicit long-range electrostatics. PET-MAD's energies favour large dipoles more than r²SCAN's do, so it probably exaggerates differences between layers. The slab's free faces can set its gap. The melt's height is fixed by an assumed volume for each oxide, which the added thickness mostly repeats.", "note": "This is one small glass. Its step scatters from glass to glass by 0.6 to 1.2 V, depending on the layer, so only the mean of many is a prediction. A state's shares are of its weight inside VASP's PAW spheres, and another division would give other shares.", "zero_of_the_shifts": "The blank only adds HfO₂ to HfO₂, which should shift nothing, yet its vacuum step lies 0.26 ± 0.05 V from that of the stack with no layer, for an unknown cause. So the zero of these shifts is unsure by about that much, and those from the blank were mostly more negative than the measured ones.", "threshold_shift_of_all_cells_V": {"mean": -0.508, "standard_error": 0.065, "cells": 121, "mean_from_the_stack_with_no_layer": -0.233}, "r2SCAN": {"vacuum_step_hafnia_less_silica_eV": -0.687, "slab_gap_eV": 1.33, "highest_filled_state_shares": {"O": 0.92, "Si": 0.0, "Hf": 0.04, "Gd": 0.0, "Ce": 0.03}, "lowest_empty_state_shares": {"O": 0.01, "Si": 0.0, "Hf": 0.0, "Gd": 0.0, "Ce": 0.98}, "threshold_shift_V": -0.279, "largest_force_left_eV_per_angstrom": 0.227, "dopants": {"Ce": {"effective_coordination_number": 5.47, "oxygen_bond_angstrom": 2.255, "share_of_its_oxygens_on_Si": 0.39, "share_of_its_oxygens_on_Hf": 0.75}, "Gd": {"effective_coordination_number": 6.67, "oxygen_bond_angstrom": 2.358, "share_of_its_oxygens_on_Si": 0.21, "share_of_its_oxygens_on_Hf": 0.86}}, "Si_O_Si_bridges": 41, "oxygens_on_one_Si": 14, "O_O_bonds": 0}, "HSE06_on_that_structure": {"slab_gap_eV": 2.641}, "structure_from_the_learned_potentials": {"cell_angstrom": [10.5, 10.5, 29.0], "elements": "O Si Si Si O O O Si O O O O O O O Si O O Si Si O O Si O O Si O O Si O Si O Si O Si O O O Si O O O O O Si Si O O O Si O O O O Si O O Si O O O O O Si O Si O Si Si Si O O O O Hf O O O Hf Hf O Hf O Hf Hf O O Hf O O O O Hf O O O O Hf Hf O O O Hf O O Hf O O O O Hf O Hf Hf O O Hf Hf Hf O O O O O O O O O Hf O O Hf Hf Hf Hf O O O O Hf O O O O O O O Gd Ce O Ce Ce O O Ce Ce O Gd O O O Ce O O O O O", "tags": "00010101100101010011101101110001011110000001000010010101011110101100010112121211111222221212111212222222112122211212121121221211112122121122211111111111111111111111111", "positions_angstrom": [[7.743, 0.365, 5.359], [9.655, 6.299, 7.978], [7.18, 1.645, 6.234], [8.261, 5.438, 10.506], [1.966, 5.513, 5.561], [2.62, 4.065, 9.417], [10.245, 7.582, 7.193], [1.836, 8.954, 9.999], [5.269, 10.385, 11.885], [6.762, 8.245, 5.165], [7.498, 1.3, 7.812], [0.588, 9.954, 10.354], [8.402, 5.485, 7.327], [8.274, 3.858, 10.054], [0.429, 5.288, 7.9], [3.887, 3.761, 15.469], [3.124, 0.401, 6.586], [3.268, 7.054, 7.324], [3.763, 9.924, 12.271], [2.249, 2.08, 12.436], [6.861, 5.987, 9.985], [9.973, 4.476, 5.608], [5.574, 6.587, 10.727], [3.385, 3.245, 12.197], [5.882, 6.712, 7.152], [4.578, 8.256, 14.632], [6.043, 8.025, 11.313], [7.132, 10.022, 9.923], [1.796, 0.036, 7.456], [5.55, 1.588, 6.035], [4.544, 6.226, 7.91], [1.414, 7.419, 10.068], [3.195, 3.532, 8.002], [9.382, 6.304, 9.595], [9.235, 2.918, 10.956], [0.041, 4.992, 14.695], [7.773, 9.956, 12.488], [1.057, 1.199, 8.35], [6.973, 10.341, 8.361], [4.412, 6.795, 5.025], [4.245, 4.676, 7.528], [9.366, 8.758, 5.174], [4.045, 2.17, 8.111], [8.904, 9.257, 15.175], [7.913, 9.271, 5.754], [8.308, 4.665, 5.93], [7.144, 5.593, 5.126], [2.264, 9.379, 8.501], [1.673, 1.776, 10.925], [2.872, 6.86, 5.746], [5.365, 10.351, 8.003], [4.503, 6.622, 9.489], [7.734, 9.245, 7.403], [3.074, 9.292, 10.963], [6.051, 6.814, 5.54], [7.44, 7.372, 16.512], [7.751, 3.126, 5.904], [6.608, 9.574, 11.426], [5.459, 5.922, 18.34], [0.392, 5.575, 17.425], [3.803, 7.203, 15.637], [1.903, 3.441, 6.99], [8.504, 5.561, 12.085], [0.908, 4.65, 6.467], [1.095, 2.452, 13.5], [3.782, 4.779, 12.59], [0.64, 10.018, 6.484], [0.274, 8.526, 5.993], [4.538, 0.976, 7.153], [0.659, 1.023, 9.933], [1.712, 7.989, 5.355], [9.68, 1.639, 10.107], [0.892, 7.791, 20.341], [2.261, 5.801, 22.153], [9.258, 2.416, 19.922], [10.234, 2.306, 21.947], [6.475, 7.493, 20.326], [2.262, 9.302, 22.156], [1.956, 2.266, 19.406], [9.192, 4.221, 13.51], [5.142, 9.562, 15.441], [7.425, 5.741, 19.32], [7.311, 0.822, 15.642], [3.728, 9.3, 23.554], [6.392, 0.557, 22.452], [7.507, 2.308, 22.154], [4.979, 5.806, 21.97], [6.392, 7.555, 22.452], [5.838, 9.44, 17.931], [5.022, 0.554, 23.926], [8.927, 7.149, 19.271], [7.838, 4.057, 23.97], [9.506, 9.139, 19.77], [1.098, 3.859, 20.368], [6.135, 4.255, 20.305], [7.504, 9.307, 22.157], [2.291, 1.58, 17.548], [3.727, 2.3, 23.554], [8.984, 2.306, 23.534], [10.277, 7.556, 23.901], [7.836, 0.558, 23.969], [10.233, 5.805, 21.947], [3.726, 5.8, 23.552], [4.979, 9.306, 21.971], [7.791, 4.912, 17.438], [2.271, 9.15, 19.52], [2.579, 7.55, 23.97], [6.153, 0.527, 20.39], [2.58, 4.051, 23.97], [5.023, 7.552, 23.927], [1.148, 0.551, 22.435], [7.842, 5.06, 14.768], [4.215, 5.664, 19.796], [1.148, 4.05, 22.432], [1.47, 0.559, 20.357], [2.579, 0.55, 23.975], [5.535, 2.333, 19.67], [8.984, 5.804, 23.534], [2.246, 6.645, 16.88], [2.726, 4.642, 16.214], [10.278, 4.052, 23.903], [9.12, 2.678, 15.06], [10.275, 0.555, 23.902], [5.023, 4.054, 23.928], [0.48, 9.55, 18.543], [4.98, 2.307, 21.971], [3.798, 0.019, 19.324], [4.283, 4.671, 14.135], [5.384, 9.174, 19.831], [3.815, 7.829, 20.024], [2.262, 2.299, 22.156], [10.408, 9.524, 16.59], [1.147, 7.552, 22.432], [8.983, 9.305, 23.534], [7.153, 9.382, 16.417], [7.506, 5.806, 22.155], [8.668, 9.565, 17.763], [3.735, 3.414, 19.59], [7.838, 7.555, 23.969], [6.392, 4.056, 22.453], [10.233, 9.305, 21.947], [8.598, 2.488, 12.404], [8.952, 0.456, 20.207], [7.507, 2.425, 18.828], [5.394, 3.823, 16.14], [3.346, 2.274, 15.29], [10.431, 3.938, 11.448], [0.244, 5.737, 19.634], [6.013, 5.955, 15.829], [2.464, 5.663, 12.281], [1.377, 5.369, 10.488], [3.948, 0.324, 17.014], [2.974, 0.688, 12.863], [0.658, 7.738, 16.063], [9.415, 6.181, 16.116], [8.888, 0.646, 13.98], [3.693, 8.747, 13.389], [1.084, 2.656, 15.719], [5.881, 7.384, 14.246], [2.539, 5.987, 18.756], [5.014, 5.522, 11.816], [7.367, 2.758, 16.679], [8.858, 4.467, 19.958], [0.322, 0.578, 15.507], [5.305, 1.786, 17.737], [2.676, 8.713, 17.579], [0.053, 2.418, 18.472]]}, "structure_after_r2SCAN": {"cell_angstrom": [10.5, 10.5, 29.0], "elements": "O Si Si Si O O O Si O O O O O O O Si O O Si Si O O Si O O Si O O Si O Si O Si O Si O O O Si O O O O O Si Si O O O Si O O O O Si O O Si O O O O O Si O Si O Si Si Si O O O O Hf O O O Hf Hf O Hf O Hf Hf O O Hf O O O O Hf O O O O Hf Hf O O O Hf O O Hf O O O O Hf O Hf Hf O O Hf Hf Hf O O O O O O O O O Hf O O Hf Hf Hf Hf O O O O Hf O O O O O O O Gd Ce O Ce Ce O O Ce Ce O Gd O O O Ce O O O O O", "tags": "00010101100101010011101101110001011110000001000010010101011110101100010112121211111222221212111212222222112122211212121121221211112122121122211111111111111111111111111", "positions_angstrom": [[7.743, 0.365, 5.359], [9.655, 6.299, 7.978], [7.18, 1.645, 6.234], [8.278, 5.483, 10.494], [1.966, 5.513, 5.561], [2.627, 4.083, 9.409], [10.245, 7.582, 7.193], [1.858, 8.994, 10.015], [5.316, 10.458, 11.859], [6.762, 8.245, 5.165], [7.498, 1.3, 7.812], [0.623, 10.005, 10.398], [8.402, 5.485, 7.327], [8.26, 3.901, 10.033], [0.429, 5.288, 7.9], [4.077, 3.782, 15.344], [3.124, 0.401, 6.586], [3.268, 7.054, 7.324], [3.807, 10.0, 12.232], [2.277, 2.162, 12.379], [6.908, 6.073, 9.942], [9.973, 4.476, 5.608], [5.609, 6.653, 10.681], [3.447, 3.281, 12.114], [5.882, 6.712, 7.152], [4.75, 8.288, 14.508], [6.041, 8.095, 11.266], [7.174, 10.06, 9.919], [1.796, 0.036, 7.456], [5.55, 1.588, 6.035], [4.544, 6.226, 7.91], [1.395, 7.474, 10.104], [3.195, 3.532, 8.002], [9.418, 6.322, 9.592], [9.226, 2.95, 10.914], [0.183, 5.182, 14.487], [7.828, 9.973, 12.475], [1.057, 1.199, 8.35], [6.973, 10.341, 8.361], [4.412, 6.795, 5.025], [4.245, 4.676, 7.528], [9.366, 8.758, 5.174], [4.045, 2.17, 8.111], [9.169, 9.315, 15.035], [7.913, 9.271, 5.754], [8.308, 4.665, 5.93], [7.144, 5.593, 5.126], [2.264, 9.379, 8.501], [1.67, 1.862, 10.882], [2.872, 6.86, 5.746], [5.365, 10.351, 8.003], [4.515, 6.666, 9.469], [7.734, 9.245, 7.403], [3.124, 9.321, 10.945], [6.051, 6.814, 5.54], [7.628, 7.456, 16.253], [7.751, 3.126, 5.904], [6.65, 9.624, 11.418], [5.717, 6.054, 18.146], [0.652, 5.554, 17.204], [4.004, 7.241, 15.537], [1.903, 3.441, 6.99], [8.555, 5.592, 12.065], [0.908, 4.65, 6.467], [1.136, 2.573, 13.444], [3.85, 4.812, 12.494], [0.64, 10.018, 6.484], [0.274, 8.526, 5.993], [4.538, 0.976, 7.153], [0.665, 1.061, 9.926], [1.712, 7.989, 5.355], [9.68, 1.672, 10.069], [1.163, 7.93, 20.147], [2.53, 5.929, 21.948], [9.568, 2.552, 19.73], [10.504, 2.434, 21.741], [6.691, 7.597, 20.131], [2.531, 9.43, 21.951], [2.258, 2.394, 19.253], [9.348, 4.244, 13.437], [5.415, 9.543, 15.318], [7.69, 5.854, 19.167], [7.547, 0.864, 15.479], [3.997, 9.428, 23.348], [6.661, 0.685, 22.246], [7.776, 2.437, 21.949], [5.249, 5.935, 21.764], [6.661, 7.683, 22.247], [6.12, 9.568, 17.776], [5.292, 0.682, 23.721], [9.175, 7.256, 19.077], [8.107, 4.185, 23.765], [9.758, 9.263, 19.602], [1.325, 3.933, 20.172], [6.386, 4.391, 20.113], [7.774, 9.435, 21.952], [2.55, 1.664, 17.434], [3.997, 2.428, 23.348], [9.254, 2.434, 23.329], [10.546, 7.684, 23.696], [8.105, 0.686, 23.764], [10.502, 5.933, 21.741], [3.996, 5.929, 23.346], [5.248, 9.434, 21.765], [8.034, 5.034, 17.304], [2.512, 9.294, 19.335], [2.849, 7.678, 23.765], [6.419, 0.654, 20.197], [2.849, 4.179, 23.764], [5.292, 7.68, 23.722], [1.417, 0.679, 22.229], [7.995, 5.048, 14.7], [4.508, 5.886, 19.631], [1.417, 4.178, 22.226], [1.752, 0.691, 20.169], [2.848, 0.678, 23.769], [5.812, 2.462, 19.498], [9.254, 5.932, 23.329], [2.451, 6.656, 16.726], [2.968, 4.681, 16.142], [10.547, 4.18, 23.697], [9.316, 2.769, 15.016], [10.544, 0.683, 23.697], [5.292, 4.182, 23.723], [0.728, 9.696, 18.388], [5.25, 2.435, 21.766], [4.066, 0.12, 19.139], [4.386, 4.715, 14.021], [5.634, 9.32, 19.662], [4.069, 7.962, 19.822], [2.532, 2.427, 21.951], [10.66, 9.583, 16.467], [1.416, 7.68, 22.227], [9.253, 9.433, 23.329], [7.408, 9.443, 16.276], [7.776, 5.934, 21.95], [8.925, 9.592, 17.608], [4.006, 3.484, 19.397], [8.107, 7.683, 23.763], [6.661, 4.184, 22.247], [10.502, 9.433, 21.741], [8.643, 2.502, 12.378], [9.247, 0.592, 19.976], [7.788, 2.559, 18.668], [5.605, 3.844, 15.958], [3.512, 2.307, 15.159], [10.432, 3.968, 11.393], [0.512, 5.855, 19.44], [6.169, 6.003, 15.668], [2.526, 5.698, 12.207], [1.383, 5.41, 10.45], [4.194, 0.394, 16.846], [2.974, 0.752, 12.786], [0.872, 7.783, 15.999], [9.592, 6.264, 15.988], [9.097, 0.684, 13.883], [3.75, 8.862, 13.394], [1.218, 2.747, 15.777], [5.972, 7.363, 14.009], [2.808, 6.103, 18.595], [5.078, 5.537, 11.722], [7.585, 2.852, 16.544], [9.109, 4.57, 19.778], [0.514, 0.659, 15.407], [5.596, 1.882, 17.586], [2.92, 8.887, 17.385], [0.316, 2.558, 18.224]]}, "run_times": ["melt and quench of 2 cells with the learned potential PET-MAD, 64 runs (167 atoms): 2,707 to 6,148 s each on 4 vCPUs (AMD EPYC, Intel Xeon).", "r²SCAN relaxation in VASP, 127 runs (167 atoms): 1,610 to 22,745 s each on 16 vCPUs (AMD EPYC, Intel Xeon).", "HSE06 single point in VASP, 4 runs (167 atoms): 1,684 to 2,945 s each on 16 vCPUs (AMD EPYC, Intel Xeon).", "r²SCAN relaxation in VASP, with no result as it passed its time limit: 24,004 s on 16 vCPUs (Intel Xeon)."]}